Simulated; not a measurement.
{"formula": "BiRuO5", "space_group": "P1", "property": "Mössbauer parameters", "of": {"nucleus": "99Ru"}, "method": {"name": "r²SCAN+rVV10", "program": "dft", "known_error": "In our tests its isomer shifts missed 11 measured ones by 0.06 mm/s on average, of a range of 1.9."}, "notes": ["The parameters are for atoms at rest. Velocities are for the γ ray of 89.4 keV. The coupling is eQVzz, for the excited level's tabulated quadrupole moment Q of +231 mb (Stone, IAEA, INDC(NDS)-0833, 2021). A site's number counts its element's sites in the structure's order.", "The hyperfine field rests on the calculated magnetic order, leaves out its orbital and dipolar parts, which can be as large, and isn't given as a value. In our tests on two oxides, with parallel spins, it was 0.9 and 2.9 times the measured one.", "The isomer shift is against Ru metal, from the density at the nucleus by a straight line that is fitted to the measured shifts of 11 sites. Four of those are complex ions, which we calculated in salts of our own choice. We haven't compared this nucleus's calculated couplings with measured ones.", "Spin–orbit coupling is left out, which can move the gradients at and beside Bi. In our tests it moved some heavy elements' by next to nothing, and Bi's in Bi₂Se₃ by over half.", "The gradients are those of the magnetic state, whose order, uneven filling of the orbitals or slight distortion can give a site a gradient or an asymmetry that the structure's symmetry forbids.", "The gradient at Ru depends on how its open d shell is filled, which spin–orbit coupling, left out here, can change. In our tests on four salts of Fe with nearly degenerate d orbitals, the splittings were mostly 1.6 to 3 times too large.", "The remaining notes are on the crystal's structure and ground state.", "The ground state's two gaps alone don't show whether spin–orbit coupling has inverted the bands.", "Without a U, the gap in r²SCAN+rVV10 of a compound with moments on an open d shell can be several times too narrow.", "The magnetic orders were compared without spin–orbit coupling, which is strong on Ru, and can change which is lowest.", "r²SCAN+rVV10 can choose the wrong magnetic order, or give one to a crystal that really has none."], "caution": "The crystal's structure or ground state is in some doubt; see the notes after the results.", "structure": {"cell": {"a": 5.632, "b": 5.713, "c": 8.092, "alpha": 111.01, "beta": 90.32, "gamma": 113}, "sites": [["Bi", "1a", 0, 0, 0], ["Bi", "1a", 0.4127, 0.7757, 0.6358], ["Ru", "1a", 0.4056, 0.6367, 0.0677], ["Ru", "1a", 0.7871, 0.3442, 0.5823], ["O", "1a", 0.0793, 0.3418, 0.5019], ["O", "1a", 0.0512, 0.743, 0.7529], ["O", "1a", 0.2399, 0.3286, 0.8787], ["O", "1a", 0.259, 0.4753, 0.215], ["O", "1a", 0.2801, 0.8886, 0.1281], ["O", "1a", 0.5765, 0.0014, 0.4353], ["O", "1a", 0.6277, 0.5061, 0.5052], ["O", "1a", 0.5832, 0.8164, 0.8846], ["O", "1a", 0.7112, 0.2635, 0.7703], ["O", "1a", 0.7385, 0.7283, 0.1396]], "relaxed_in": "r²SCAN+rVV10", "starting_structure": "a calculated one from the Alexandria database"}, "values": {"sites": {"Ru1": {"isomer_shift_mm_per_s": 0.56, "quadrupole_coupling_mm_per_s": -0.73, "Vzz_1e21_V_per_m2": -9.4, "asymmetry": 0.75, "Vzz_axis": "towards a neighbouring O", "contact_hyperfine_field_T": null}, "Ru2": {"isomer_shift_mm_per_s": 0.57, "quadrupole_coupling_mm_per_s": -0.91, "Vzz_1e21_V_per_m2": -11.8, "asymmetry": 0.38, "Vzz_axis": "towards a neighbouring O", "contact_hyperfine_field_T": null}}, "mean_isomer_shift_mm_per_s": 0.57}, "ground_state": {"method": "r²SCAN+rVV10", "program": "dft", "energy_above_hull_meV_per_atom": 159, "magnetic_order": "antiferromagnetic"}, "notes_on_the_results": {"notes": ["At Ru1 the calculation gives a contact hyperfine field of size 16.3 T.", "At Ru2 the calculation gives a contact hyperfine field of size 16.3 T.", "By Löwdin's projections, Ru1's d orbitals hold 5.89 electrons, and dxy + dx²−y² − (dxz + dyz)/2 − dz² is −0.23, with z along the axis of Vzz; Ru2's d orbitals hold 5.90 electrons, and dxy + dx²−y² − (dxz + dyz)/2 − dz² is −0.24, with z along the axis of Vzz. These counts move charge from anions to cations, so they compare only between sites with like neighbours, and to about 0.03 electron. A positive imbalance makes Vzz more positive, but uneven p orbitals, which aren't counted, often outweigh it.", "The remaining notes are on the crystal's structure and ground state.", "The crystal's relaxation moved far from the starting structure."]}, "run_times": {"this_property": ["r²SCAN+rVV10 single point with electric field gradients (28 atoms, 84 k-points, spin-polarised): 2.2 min on 16 vCPUs (AMD EPYC).", "r²SCAN+rVV10 single point (28 atoms, 84 k-points, spin-polarised): 2.7 min on 16 vCPUs (AMD EPYC).", "Together these used 78 vCPU-minutes."]}}